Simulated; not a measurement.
{"formula": "SrCuTaS4", "space_group": "P2_1/m", "property": "Seebeck coefficient against doping and temperature", "of": {"carriers": "electrons"}, "method": {"name": "Boltzmann equation at a constant relaxation time, on r²SCAN's bands with spin–orbit coupling and without rVV10", "program": "The DFT code and BoltzTraP2 26.3.1", "known_error": "In our only tests with gaps over 1 eV in r²SCAN, on three oxides and TiCoSb, whose gaps reach 2.2 eV, it fell short of all 14 measured coefficients, typically by a third."}, "notes": ["BoltzTraP2 interpolated the bands from 238 k-points that symmetry leaves distinct, and misses further points near the edges by about 1 meV.", "Each mass is that of one parabolic band with as many electrons and the same conductivity or Seebeck coefficient.", "The values without an axis are for grains of all orientations side by side. In so low a symmetry the axes are the conductivity's principal ones, which are found anew at each doping and temperature.", "While one sign of carrier conducts, the coefficient depends on how the relaxation time changes with energy, and not on its length. The second set of values has scattering in proportion to the density of states, which in doped crystals missed measurements by more, nearly always falling short, and sometimes had the wrong sign.", "Doping only moves the Fermi level in the static crystal's bands, which is crude at 10²¹ per cm³. Phonon drag and polarons are left out, and whether the crystal can be so doped or so heated isn't calculated.", "The remaining notes are on the crystal's structure and ground state.", "r²SCAN+rVV10 puts Cu's and Ag's filled d levels too high, so such a compound's gap is typically 0.6 to 1.1 eV too narrow, and can close."], "caution": "Some of these results are doubtful; see the notes after them.", "values": {"net_doping_per_cm3": [1e+18, 1e+19, 1e+20, 1e+21], "seebeck_coefficient_microvolt_per_K": {"300 K": [-693, -495, -301, -124], "600 K": [-762, -564, -366, -169], "900 K": [-792, -593, -395, -195]}, "seebeck_coefficient_with_scattering_by_density_of_states_microvolt_per_K": {"300 K": [-596, -399, -210, -80], "600 K": [-712, -514, -318, -137], "900 K": [-763, -565, -367, -175]}, "seebeck_coefficient_by_axis_microvolt_per_K": {"best conducting": {"300 K": [-685, -488, -296, -131], "600 K": [-765, -567, -369, -172], "900 K": [-789, -591, -392, -191]}, "second": {"300 K": [-714, -515, -317, -118], "600 K": [-762, -564, -366, -168], "900 K": [-799, -601, -402, -206]}, "third": {"300 K": [-686, -488, -294, -114], "600 K": [-754, -556, -358, -161], "900 K": [-786, -588, -390, -191]}}, "conductivity_over_relaxation_time_1e18_per_ohm_m_s": {"300 K": [0.011, 0.11, 1.1, 8.9], "600 K": [0.0076, 0.076, 0.75, 6.6], "900 K": [0.0057, 0.057, 0.56, 5.1]}, "conductivity_over_relaxation_time_by_axis_1e18_per_ohm_m_s": {"best conducting": {"300 K": [0.018, 0.18, 1.8, 15], "600 K": [0.012, 0.12, 1.2, 11], "900 K": [0.0093, 0.093, 0.92, 8.4]}, "second": {"300 K": [0.0091, 0.091, 0.89, 7.5], "600 K": [0.0064, 0.064, 0.63, 5.5], "900 K": [0.0049, 0.049, 0.48, 4.4]}, "third": {"300 K": [0.0063, 0.063, 0.6, 4.7], "600 K": [0.0039, 0.039, 0.39, 3.3], "900 K": [0.0029, 0.029, 0.28, 2.5]}}, "fermi_level_above_the_conduction_band_bottom_eV": {"300 K": [-0.14, -0.08, -0.02, 0.06], "600 K": [-0.35, -0.23, -0.11, 0.02], "900 K": [-0.58, -0.4, -0.22, -0.03]}, "conductivity_mass_in_electron_masses": {"300 K": [2.5, 2.5, 2.6, 3.2], "600 K": [3.7, 3.7, 3.8, 4.3], "900 K": [5.0, 5.0, 5.0, 5.5]}, "seebeck_mass_in_electron_masses": {"300 K": [4.7, 4.7, 4.8, 4.7], "600 K": [4.0, 4.0, 4.0, 3.6], "900 K": [3.4, 3.4, 3.3, 3.1]}, "highest_power_factor_over_relaxation_time_1e10_W_per_m_K2_s": {"300 K": 15, "600 K": 19, "900 K": 19}, "doping_at_that_power_factor_per_cm3": {"300 K": 6e+20, "600 K": 8e+20, "900 K": 1e+21}, "seebeck_coefficient_at_that_power_factor_microvolt_per_K": {"300 K": -167, "600 K": -192, "900 K": -195}, "gap_of_these_bands_eV": 2.13}, "structure": {"cell": {"a": 5.682, "b": 7.841, "c": 7.777, "beta": 100.26}, "sites": [["Sr", "2e", 0.1874, 0.25, 0.1058], ["Cu", "2e", 0.3026, 0.25, 0.6957], ["Ta", "2e", 0.7929, 0.25, 0.6958], ["S", "2e", 0.495, 0.25, 0.4595], ["S", "2e", 0.6158, 0.25, 0.937], ["S", "4f", 0.0515, 0.024, 0.7311]], "relaxed_in": "r²SCAN+rVV10", "starting_structure": "a calculated one from the Alexandria database"}, "ground_state": {"method": "r²SCAN+rVV10", "program": "dft", "energy_above_hull_meV_per_atom": 105, "magnetic_order": "none"}, "notes_on_the_results": {"notes": ["The bands have a gap of 2.13 eV, against a gap of 2.17 eV without spin–orbit coupling.", "Within 0.3 eV of their bottom, the conduction bands have minima at a point near k = (0.26, 0, −0.23) (2 valleys), at the zone-boundary point k = (0, 0.5, 0.5) (one valley, shared by 2 bands, 0.04 eV higher), at a point near k = (0.12, 0, −0.25) (2 valleys, 0.14 eV higher) and at Γ (one valley, 0.26 eV higher). Here k is in the reciprocal axes of the conventional cell. Valleys with a barrier of under 15 meV between them count as one.", "The highest power factor is sought among the dopings of 10¹⁷ to 10²¹ per cm³ that give the coefficient the carriers' own sign, and leave the Fermi level within 0.5 eV of the gap. At 900 K it is still rising at one of those limits."]}, "run_times": {"this_property": ["r²SCAN single point (14 atoms, 36 k-points): 8 s on 4 vCPUs (AMD EPYC).", "r²SCAN single point (14 atoms, 120 k-points): 8 s on 16 vCPUs (AMD EPYC).", "r²SCAN single point with band energies, 2 runs (14 atoms, 36 k-points): 13 s (bands at 75 k-points) and 17 s (bands at 49 k-points) on 16 vCPUs (AMD EPYC).", "r²SCAN single point with band energies (14 atoms, 36 k-points, bands at 15 k-points): 11 s on 4 vCPUs (AMD EPYC).", "r²SCAN+SOC single point with band energies, 2 runs (14 atoms, 36 k-points): 91 s (bands at 234 k-points) and 97 s (bands at 40 k-points) on 16 vCPUs (Intel Xeon).", "BoltzTraP2, band interpolation and Boltzmann transport (14 atoms, 17 bands, 238 irreducible k-points): 6 s on 4 vCPUs (Intel Xeon).", "BoltzTraP2, band interpolation and search for valleys (14 atoms, 17 bands, 238 irreducible k-points): 2 s on 4 vCPUs (Intel Xeon).", "Together these used 62 vCPU-minutes."]}}